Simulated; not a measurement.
{"formula": "K2TiOs3O12", "space_group": "C2", "property": "magnetic ground state among collinear orders", "method": {"name": "r²SCAN", "program": "dft", "known_error": "On insulators without a U in our tests, it told rightly whether a magnet has a net moment or is an antiferromagnet in 124 of 135, missed measured ordered moments by 0.4 μB on average, and gave an order to 9 of 22 that really have none. Its competing phases and elements may have used any of our builds. Put on one zero, their energies agreed within 0.13 meV per atom in nine of ten, but about one magnetic run in fifty ended in another state."}, "notes": ["The moments are spins alone, and a site's is that within a sphere whose radius is about 0.4 of its atom's shortest bond. That holds only a third to three quarters of a 4d or 5d ion's spin.", "A label such as Os2 counts that element's sites, in the structure's order.", "The values with spin–orbit coupling rest on a further run, with no atom moved and the spins started along c. All the others leave it out.", "The magnetic orders were compared without spin–orbit coupling, which is strong on Os, and can change which is lowest."], "caution": "Some of these results are doubtful; see the notes after them.", "structure": {"cell": {"a": 12.36, "b": 7.166, "c": 12.398, "beta": 108.73}, "sites": [["K", "4c", 0.1793, 0, 0.0777], ["K", "4c", 0.1894, 0.5436, 0.5612], ["Ti", "4c", 0.2471, 0.9696, 0.7358], ["Os", "2a", 0, 0.4535, 0], ["Os", "2b", 0, 0.9612, 0.5], ["Os", "4c", 0.0046, 0.2107, 0.7513], ["Os", "4c", 0.0079, 0.7114, 0.7529], ["O", "4c", 0.0194, 0.7584, 0.404], ["O", "4c", 0.0228, 0.1425, 0.4022], ["O", "4c", 0.0275, 0.9604, 0.2143], ["O", "4c", 0.0332, 0.2549, 0.9142], ["O", "4c", 0.0361, 0.4551, 0.7182], ["O", "4c", 0.0366, 0.6445, 0.9055], ["O", "4c", 0.1445, 0.4696, 0.0903], ["O", "4c", 0.1483, 0.6513, 0.2786], ["O", "4c", 0.1487, 0.2675, 0.2747], ["O", "4c", 0.1593, 0.1474, 0.7885], ["O", "4c", 0.1624, 0.7685, 0.7843], ["O", "4c", 0.1638, 0.9539, 0.5841]], "relaxed_in": "r²SCAN", "starting_structure": "a calculated one from the Alexandria database"}, "values": {"magnetic_order": "ferrimagnetic", "kind_of_order_is_decided_in_this_method": false, "net_moment_μB_per_formula_unit": 1.0, "magnetisation_T": 0.045, "site_moments_μB": {"Os2": 0.81, "Os1": -0.2, "Os4": 0.67, "Os3": -0.58, "O4": -0.07, "O2": 0.04, "O3": 0.04, "O9": -0.05, "O11": 0.18, "O8": 0.11, "O12": 0.07}, "with_spin_orbit": {"sizes_of_spin_moments_μB": {"Os": {"from": 0.17, "to": 0.74}, "O": {"from": 0.01, "to": 0.17}}, "net_spin_moment_μB_per_formula_unit": 0.99}, "without_it_on_the_same_k_points": {"sizes_of_spin_moments_μB": {"Os": {"from": 0.21, "to": 0.81}, "O": {"from": 0.01, "to": 0.18}}, "net_spin_moment_μB_per_formula_unit": 1.0}, "list_of_orders": [{"order": "parallel spins (0.4 μB on Os)", "energy_meV_per_magnetic_atom": 0}, {"order": "spins opposed in 2/3 of the Os–Os pairs at 3.57 Å and 1/3 at 6.19 Å", "energy_meV_per_magnetic_atom": 0.2}, {"order": "the ground state's order (spins opposed in 2/3 of the Os–Os pairs at 3.57 Å and half at 6.19 Å)", "energy_meV_per_magnetic_atom": 0.4}, {"order": "spins opposed in 1/3 of the Os–Os pairs at 3.57 Å and half at 6.19 Å", "energy_meV_per_magnetic_atom": 1.3}]}, "ground_state": {"method": "r²SCAN", "program": "dft", "energy_above_hull_meV_per_atom": 51}, "notes_on_the_results": {"notes": ["By their coarse meshes of k-points, the list's energies can be several meV off.", "The crystal's relaxation began in space group R-3m with 18 atoms in the primitive cell, and didn't keep that symmetry.", "The magnetic order is undecided, since most of the net moment is that of Os spins, alone or in chains or layers, on which the other spins' couplings largely cancel, and no order was obtained that differs only in that these alternate. The values are for the one that ends lowest. Spins are opposed in all of the Os2–Os3 pairs at 3.58 Å and in all of the Os3–Os4 pairs at 3.58 Å. The pairs that O bridges at over 140° are Os–O–Os at 3.58 Å (141 to 145°) and 3.61 Å (142°), all opposed.", "This is the lowest state found from 11 collinear starts. The list's distances and energies, per magnetic atom, are from rougher runs with fewer k-points, on the structure relaxed from parallel spins. With the two compared states relaxed and with the full k-points, this state lies 79 meV per magnetic atom below parallel spins. The list leaves out further states, from +11.5 up. The atoms that count as magnetic here are 5/6 of the Os.", "This order ends lower than in the list, after a relaxation that shifts atoms by up to 0.56 Å.", "This order's structure is far from that of the state with which it's compared, and no relaxation from it ended with parallel spins, so their difference needn't be a coupling of the spins.", "Without a U, the gap in r²SCAN of a compound with moments on an open d shell can be several times too narrow."]}}